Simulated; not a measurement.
{"formula": "Cs2Pt3S4", "space_group": "Fmmm", "property": "band gap under pressure", "method": {"name": "r²SCAN+rVV10, from cells of slightly less and more volume with the shape and atoms relaxed, at 0 K", "program": "dft", "known_error": "In our tests of r²SCAN on nine mostly stiff crystals without moments, the gap's dE/d ln V was on average 1.0 eV from the measured one and its dE/dP 7 meV per GPa, though a soft crystal's error per GPa can be many times that."}, "notes": ["The slopes leave out spin–orbit coupling, which can change them.", "The remaining notes are on the crystal's structure and ground state.", "The gap in r²SCAN+rVV10 is typically 20 to 30% too narrow, by our tests."], "caution": "Some of these results are doubtful; see the notes after them.", "values": {"gap_slope_with_pressure_meV_per_GPa": -26.5, "gap_slope_with_log_volume_eV": 0.7, "least_direct_gap_slope_with_log_volume_eV": 1.35, "hydrostatic_bulk_modulus_GPa": 26.4}, "structure": {"cell": {"a": 6.414, "b": 10.937, "c": 13.447}, "sites": [["Cs", "8i", 0, 0, 0.3444], ["Pt", "4a", 0, 0, 0], ["Pt", "8e", 0.25, 0.25, 0], ["S", "16m", 0, 0.168, 0.1098]], "relaxed_in": "r²SCAN+rVV10", "starting_structure": "a measured one from the Crystallography Open Database"}, "ground_state": {"method": "r²SCAN+rVV10", "program": "dft", "energy_above_hull_meV_per_atom": 0, "band_gap_eV": 1.78, "band_gap_with_spin_orbit_eV": 1.75, "magnetic_order": "none"}, "notes_on_the_results": {"notes": ["With 2% less and more volume (steps of 0.02 in ln V), and the shape and atoms relaxed, the pressure changes by +0.57 and −0.48 GPa, which is a bulk modulus of 26.4 GPa. Each 1% of volume changes a by 0.14%, b by 0.08% and c by 0.78%.", "The r²SCAN+rVV10 gap changes by −14 meV when squeezed and by +13 meV when stretched, so dE/d ln V is 0.70 eV and dE/dP is −26.5 meV per GPa.", "The least direct gap changes by −29 meV when squeezed and by +25 meV when stretched, so its dE/d ln V is 1.35 eV and its dE/dP is −51.3 meV per GPa.", "A slope of under 1 eV in the volume is within the method's error, so even its sign is unsure.", "The remaining notes are on the crystal's structure and ground state.", "Learned potentials relaxed some other structures of this formula and put them higher, and DFT didn't calculate them, so one may still be lower."]}, "run_times": {"this_property": ["r²SCAN+rVV10 relaxation in a fixed cell, 6 runs (9 atoms, 192 k-points): from 7 s (1 step) to 12 s (4 steps) on 16 vCPUs (AMD EPYC), summing to 64 s.", "r²SCAN+rVV10 single point with band energies, 3 runs (9 atoms, 45 k-points, bands at 35 k-points): 11 to 19 s each on 4 vCPUs (AMD EPYC), summing to 44 s.", "Together these used 20 vCPU-minutes."]}}